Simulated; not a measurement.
{"formula": "MnIr2Ga4", "space_group": "R-3m", "property": "relaxed structure and formation energy", "method": {"name": "r²SCAN", "program": "our DFT code", "known_error": "On magnetic metals in our tests, it missed measured formation enthalpies by 0.08 eV per atom and volumes by 2% on average. Its competing phases and elements may have used any of our builds. Put on one zero, their energies agreed within 0.13 meV per atom in nine of ten, but about one magnetic run in fifty ended in another state."}, "notes": ["A learned potential took the relaxation's first steps, and DFT finished it. No distortion of lower symmetry was looked for, except any that an order of spins or orbitals brings, so the crystal may be unstable against one.", "The values with spin–orbit coupling rest on a further run, with no atom moved and the spins started along c. All the others leave it out. In our tests on six compounds, our DFT code and VASP differed by 0.01 eV per atom on average in the coupling's effect on the formation energy.", "The hull is built from a list of measured and predicted phases of these elements, in the same method. Most of those were relaxed by a learned potential and then loosely by DFT, which in a few left the potential's cell as it was.", "In our tests the cohesive energies of 22 transition metals missed by 0.4 eV per atom on average, and a compound carries its elements' errors in proportion.", "The states at the Fermi level are averaged over about 0.1 eV.", "A label such as Ga1 counts that element's sites, in the structure's order.", "The formation energy is relative to antiferromagnetic δ-Mn (lower in r²SCAN than its usual form), fcc Ir and α-Ga.", "Our list of phases has no other structure of this formula, so none was compared.", "r²SCAN can give a metal moments that are too large, or that the real one lacks, and can choose the wrong order."], "values": {"formation_energy_eV_per_atom": -0.496, "energy_above_hull_meV_per_atom": 0, "cohesive_energy_eV_per_atom": 4.62, "band_gap_eV": 0.0, "states_at_fermi_level_per_eV_per_atom": 0.25, "unenhanced_sommerfeld_coefficient_mJ_per_K2_per_mol_of_atoms": 0.59, "density_g_per_cm3": 11.25, "volume_Å3_per_atom": 15.14, "magnetic_order": "ferromagnetic", "kind_of_order_is_decided_in_this_method": true, "net_moment_μB_per_formula_unit": 3.42, "formation_energy_with_spin_orbit_eV_per_atom": -0.485, "band_gap_with_spin_orbit_eV": 0.0, "states_at_fermi_level_with_spin_orbit_per_eV_per_atom": 0.26, "dimensions_of_bonding": 3, "is_polar": false, "nearest_neighbours_Å": {"Ir–Ga": 2.49, "Mn–Ga": 2.69}, "neighbours": {"Mn": "8 Ga at 2.69 Å and 6 Ir at 2.90 Å", "Ir": "8 Ga at 2.49 to 2.70 Å and 3 Mn at 2.90 Å", "Ga1": "4 Ir (1 at 2.53 and 3 at 2.70 Å), 1 Mn at 2.69 Å and 6 Ga (3 at 2.82 and 3 at 2.92 Å)", "Ga2": "4 Ir (3 at 2.49 and 1 at 2.67 Å), 3 Mn at 2.69 Å and 3 Ga at 2.92 Å"}, "shortest_distances_of_other_pairs_Å": {"Ir–Ir": 3.96}, "lowest_mixture_of_other_formulas": [{"formula": "Ir4Ga9", "space_group": "I4_1/acd", "share_of_atoms": 0.796, "formation_energy_eV_per_atom": -0.486, "structure_is_by_analogy": true}, {"formula": "Mn3Ir", "space_group": "Pm-3m", "share_of_atoms": 0.163, "formation_energy_eV_per_atom": -0.363, "structure_is_by_analogy": true}, {"formula": "MnGa", "space_group": "P4/mmm", "share_of_atoms": 0.041, "formation_energy_eV_per_atom": -0.236, "structure_is_from": "the Materials Project"}], "energy_above_that_mixture_meV_per_atom": -41}, "structure": {"cell": {"a": 4.248, "c": 20.349}, "sites": [["Mn", "3a", 0, 0, 0], ["Ir", "6c", 0, 0, 0.2569], ["Ga", "6c", 0, 0, 0.1324], ["Ga", "6c", 0, 0, 0.3881]], "relaxed_in": "r²SCAN", "before_relaxation": {"source": "a guess, made by putting other elements into another crystal's structure, and relaxing or resizing it with learned potentials", "space_group": "R-3m", "cell": {"a": 4.257, "c": 20.286}, "sites": [["Mn", "3a", 0, 0, 0], ["Ir", "6c", 0, 0, 0.2565], ["Ga", "6c", 0, 0, 0.1319], ["Ga", "6c", 0, 0, 0.3882]]}}, "notes_on_the_results": {"notes": ["The relaxed crystal is itself among the listed phases, one built by analogy with a form of MnIr₂Al₄."]}, "run_times": {"relaxation_and_ground_state": ["The learned potential PET-OMat, first guess at the structure, which DFT may not use (7 atoms): 7 s on 4 vCPUs (AMD EPYC).", "Our DFT code, r²SCAN single point, 6 runs (7 atoms, spin-polarised): from 10 s (108 k-points) to 35 s (1,024 k-points, light settings) on 4 vCPUs (AMD EPYC), summing to 1.9 min.", "Our DFT code, r²SCAN single point, 7 runs (spin-polarised): from 8 s (14 atoms, 256 k-points, light settings) to 71 s (28 atoms, 256 k-points, light settings) on 16 vCPUs, summing to 3.0 min.", "Our DFT code, r²SCAN relaxation, 3 runs (spin-polarised): from 9 s (7 atoms, 392 k-points, 6 steps) to 19 s (14 atoms, 432 k-points, 5 steps) on 16 vCPUs (AMD EPYC), summing to 39 s.", "Our DFT code, r²SCAN relaxation, 2 runs (14 atoms, spin-polarised): 94 s (196 k-points, 4 steps) and 99 s (432 k-points, 3 steps) on 16 vCPUs (AMD EPYC).", "Our DFT code, r²SCAN single point, 2 runs (14 atoms, 432 k-points, spin-polarised): 38 to 53 s each on 16 vCPUs (AMD EPYC).", "Our DFT code, r²SCAN single point with band energies (7 atoms, 864 k-points, bands at 213 k-points, spin-polarised): 16 s on 16 vCPUs (AMD EPYC).", "Our DFT code, r²SCAN single point with density of states (7 atoms, 196 k-points, 1,568-point k-mesh for the density of states, spin-polarised): 10 s on 16 vCPUs (AMD EPYC).", "Our DFT code, r²SCAN+SOC single point with density of states (7 atoms, 196 k-points, 1,568-point k-mesh for the density of states): 52 s on 16 vCPUs (AMD EPYC).", "Together these used 2.7 vCPU-hours."]}}